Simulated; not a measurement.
{"series": "Al(CH3)2Cl* → Al(CH3)2* + Cl* on Al₃Ta(110)", "what_changes": "the layer that covers the face", "about": "These values are gathered from the members' own records, and the series may have further members that aren't given here. A pair of members is compared in the methods that have both. The methods disagree on it if two put it in opposite orders, each by more than any stated margin, and it's otherwise too close to tell if one is within that margin. Signs are counted likewise. A percentage is null where the mean size is within the margin. Agreement between methods doesn't show that they're right.", "quantities": [{"quantity": "the top above the free molecule, in eV", "methods_and_checks": ["Plane-wave PAW DFT. rev-vdW-DF2 made the structures and vibrations, from starts that learned potentials proposed, and r²SCAN+rVV10, optB88-vdW and RPBE are single points on those structures. optB88-vdW is close kin to rev-vdW-DF2, so their agreement shows little. RPBE has no dispersion, so it binds large fragments too weakly, to the slab and to each other. A star marks what is adsorbed. Energies are electronic, with no zero-point energy unless they say so. PET-MAD ran with D3 dispersion. A covered cell keeps its whole layer, and no barrier to getting through that is counted. Against 15 barriers of small molecules on Ru, Rh, Ir and NiAl, derived from measurements (three are those of functionals that match molecular beams, one of them RPBE), the mean absolute error was 0.41 eV (46% of the mean size) in rev-vdW-DF2, 0.50 (55%) in r²SCAN+rVV10, 0.35 (39%) in optB88-vdW and 0.16 (18%) in RPBE. On average rev-vdW-DF2 put the 7 from the gas 0.56 eV (77%) too low, the 5 splittings on the surface 0.29 eV (31%) too low and the 3 recombinations 0.28 eV (22%) too high. In rev-vdW-DF2, 29 differences between them of over 0.2 eV (0.87 on average) were 58% off, and 86% had the right sign. So rev-vdW-DF2 missed our pass mark (0.2 eV and 25%, with differences under 50% off and 85% right in sign). RPBE met it. Trends between faces are barely tested. No measured case had a halogen, a precursor or a large ligand, or was on Mo or a silicide. That check is of clean faces. Among spectators only two values were checked, water's binding among O on Ru and CO's barrier to burning among O on Rh (with 0.44 of a layer, against the measured 0.5), and the mean absolute error was 0.18 eV (20% of the mean size) in rev-vdW-DF2, 0.33 (37%) in r²SCAN+rVV10, 0.18 (21%) in optB88-vdW and 0.27 (30%) in RPBE. These are too few for a pass."], "members": [{"member": "none", "note": "The saddle's mode hardly changes the reacting Al–Cl distance, so it's mainly another motion, such as a turn, a slide or an approach to the slab.", "r²SCAN+rVV10": -1.07, "optB88-vdW": -0.89, "RPBE": -0.11}, {"member": "N(CH3)2*, 5 in the cell, or 3.6 a nm²", "note": "Its own record lists doubts. ", "rev-vdW-DF2": -0.09, "r²SCAN+rVV10": -0.26, "optB88-vdW": -0.19, "RPBE": 1.56}, {"member": "I*, 8 in the cell, or 5.7 a nm²", "note": "Its own record lists doubts. ", "rev-vdW-DF2": -0.53, "r²SCAN+rVV10": -0.61, "optB88-vdW": -0.65, "RPBE": 0.63}, {"member": "Br*, 10 in the cell, or 7.2 a nm²", "note": "Its own record lists doubts.", "rev-vdW-DF2": 0.05, "r²SCAN+rVV10": 0.06, "optB88-vdW": -0.08, "RPBE": 0.9}, {"member": "C*, 12 in the cell, or 8.6 a nm²", "note": "Its own record lists doubts. ", "rev-vdW-DF2": -2.48, "r²SCAN+rVV10": -2.92, "optB88-vdW": -2.52, "RPBE": -1.71}, {"member": "CH3O*, 12 in the cell, or 8.6 a nm²", "note": "Its own record lists doubts. ", "rev-vdW-DF2": 1.56, "r²SCAN+rVV10": 1.5, "optB88-vdW": 1.36, "RPBE": 4.03}, {"member": "Cl*, 12 in the cell, or 8.6 a nm²", "note": "Its own record lists doubts. ", "rev-vdW-DF2": 1.61, "r²SCAN+rVV10": 1.74, "optB88-vdW": 1.55, "RPBE": 3.28}, {"member": "F*, 21 in the cell, or 15.1 a nm²", "note": "Its own record lists doubts. ", "rev-vdW-DF2": -1.77, "r²SCAN+rVV10": -1.96, "optB88-vdW": -2.04, "RPBE": -0.87}, {"member": "Al*, 24 in the cell, or 17.2 a nm²", "note": "Its own record lists doubts.", "rev-vdW-DF2": -0.74, "r²SCAN+rVV10": -0.69, "optB88-vdW": -0.79, "RPBE": 0.08}, {"member": "Ta*, 25 in the cell, or 17.9 a nm²", "note": "In DFT a rough band between a minimum of the reactants and one of the products showed no saddle above both, so the top is the highest minimum on it. Its own record lists doubts.", "rev-vdW-DF2": -3.29, "r²SCAN+rVV10": -3.89, "optB88-vdW": -3.15, "RPBE": -2.01}]}]}